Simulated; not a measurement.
{"formula": "Na2WCl6", "space_group": "P2_1/c", "property": "band gap", "method": {"name": "HSE06, without phonons or spin–orbit coupling", "program": "dft", "known_error": "In our one test on a magnet of a 4d or 5d metal HSE06's gap was about 2 eV wider than the measured one, and in 44 magnetic insulators of 3d metals it missed by 0.7 eV on average."}, "notes": ["Whether the gap is direct is judged in the zone of the magnetic cell, which is twice as large as the crystal's primitive cell and folds its bands.", "Spin–orbit coupling, which is left out, may change this gap.", "An atomic sphere holds only a third to three quarters of a 4d or 5d ion's spin.", "The remaining notes are on the crystal's structure and ground state.", "The magnetic orders were compared without spin–orbit coupling, which is strong on W, and can change which is lowest.", "r²SCAN+U+rVV10 can choose the wrong magnetic order, or give one to a crystal that really has none."], "caution": "The crystal's structure or ground state is in some doubt; see the notes after the results.", "values": {"band_gap_eV": 1.55, "gap_type": "indirect, but nearly direct", "least_direct_gap_eV": 1.57, "band_gap_with_spin_orbit_eV": null, "sizes_of_the_largest_moments_within_atomic_spheres_μB": {"W": 1.22}}, "structure": {"cell": {"a": 6.541, "b": 6.872, "c": 10.983, "beta": 121.02}, "sites": [["Na", "4e", 0.3221, 0.1047, 0.7768], ["W", "2a", 0, 0, 0], ["Cl", "4e", 0.0938, 0.0341, 0.239], ["Cl", "4e", 0.2239, 0.7059, 0.0614], ["Cl", "4e", 0.3585, 0.1859, 0.0598]], "relaxed_in": "r²SCAN+U+rVV10 (U = 3 eV on W)", "starting_structure": "a calculated one from the Alexandria database"}, "ground_state": {"method": "r²SCAN+U+rVV10", "program": "dft", "energy_above_hull_meV_per_atom": 0, "band_gap_eV": 1.77, "band_gap_with_spin_orbit_eV": 1.79, "magnetic_order": "antiferromagnetic"}, "notes_on_the_results": {"notes": ["HSE06 with spin–orbit coupling isn't set up here for magnets. The change that the coupling makes in r²SCAN+U+rVV10 would leave a gap of 1.57 eV, but what it does to this partly filled shell there needn't hold in HSE06.", "The remaining notes are on the crystal's structure and ground state.", "The gap in r²SCAN+U+rVV10 may be too narrow, but a U on Mo or W can also open a gap in a crystal that is really a metal."]}, "run_times": {"this_property": ["HSE06 single point with band energies, 2 runs (36 atoms, 8 k-points, bands at 4 k-points, spin-polarised): 95 s to 2.2 min each on 32 vCPUs (Intel Xeon).", "PBEsol+U single point, 2 runs (36 atoms, 4 k-points, spin-polarised): 27 to 33 s each on 4 vCPUs (Intel Xeon).", "PBEsol+U search for the lowest filling of the orbitals (36 atoms, 4 k-points, spin-polarised, light settings): 4.5 min on 4 vCPUs (Intel Xeon).", "Together these used 2.4 vCPU-hours."]}}